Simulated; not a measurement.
{"formula": "HfZr2Pt2", "space_group": "P4/mbm", "property": "orbital make-up of the electronic states", "method": {"name": "r²SCAN, with Löwdin's projections of the states", "program": "our DFT code", "known_error": "In our tests on 61 crystals, our DFT code and VASP agreed within 0.05 eV on a centre and 1 point on a share nine times in ten, but another choice of orbitals often changes a share by 10 to 60% of itself, and typically moves a centre by 0.1 eV, or by 0.3 for an early metal's d and 0.7 for a metal's p."}, "notes": ["Our DFT code projects the states on free atoms' orbitals, made orthogonal by Löwdin's method, and our own script averages over energy, so counts and shares are approximate.", "A shell's centre is the mean energy of the middle 80% of its filled states, over all its element's atoms, and its marks are the means around their 10% and 90% points. Its count includes its share of the bonds, so a formally empty shell has one too.", "Energies are from the Fermi level, and states are counted down to −12 eV, or −17 for Hf 5d and Zr 4d. A shell may have gaps between its marks, so its centre is a mean and needn't be a level. Weight in a distant band can pull a mark far out, and the centre too.", "Densities of states are of both spins, and are converged to about 5%, except beside narrow peaks and in dips. Those at the Fermi level are averaged over about 0.1 eV, so beside a steep edge they take in its tail.", "The rest of the states lies in shells that aren't named, such as most elements' outer s, or in no orbital, as between the atoms. Most metals' empty p shells aren't projected on, so their neighbours' counts and shares take in part of that weight.", "These states are calculated without spin–orbit coupling, which would split Hf 5d and Pt 5d."], "values": {"filled_shells": {"Hf 5d": {"electrons_per_atom": 2.9, "centre_eV": -1.89, "lower_mark_eV": -4.9, "upper_mark_eV": -0.2}, "Zr 4d": {"electrons_per_atom": 3.0, "centre_eV": -2.52, "lower_mark_eV": -5.3, "upper_mark_eV": -0.3}, "Pt 5d": {"electrons_per_atom": 8.8, "centre_eV": -4.1, "lower_mark_eV": -5.3, "upper_mark_eV": -2.6}}, "states_at_the_fermi_level_per_eV_per_atom": 1.05, "mean_states_per_eV_per_atom_in_ranges_from_the_fermi_level": {"−1.5 to 0 eV": 0.77, "−0.3 to 0 eV": 0.8, "0 to 0.3 eV": 0.93, "0 to 1.5 eV": 0.96}, "shares_at_the_fermi_level_percent": {"Zr 4d": 42, "Hf 5d": 29, "Pt 5d": 10, "the rest": 18}, "states_at_the_fermi_level_per_eV_per_atom_of_its_element": {"Hf 5d": 1.53, "Zr 4d": 1.11, "Pt 5d": 0.27}}, "structure": {"cell": {"a": 7.555, "c": 3.459}, "sites": [["Hf", "2a", 0, 0, 0], ["Zr", "4h", 0.1694, 0.6694, 0.5], ["Pt", "4g", 0.3686, 0.8686, 0]], "relaxed_in": "r²SCAN", "starting_structure": "a calculated one from the Open Quantum Materials Database"}, "ground_state": {"method": "r²SCAN", "program": "our DFT code", "energy_above_hull_meV_per_atom": 69, "magnetic_order": "none"}, "notes_on_the_results": {"notes": ["Within 1.5 eV of the Fermi level the density of states, per eV and atom and averaged over about 0.1 eV, is highest (1.14) at −0.55 eV. Within 1.5 eV of the Fermi level it is lowest (0.26) at −1.45 eV."]}, "run_times": {"this_property": ["Our DFT code, r²SCAN single point with density of states (10 atoms, 250 k-points, 1,539-point k-mesh for the density of states): 25 s on 16 vCPUs (Intel Xeon)."]}}